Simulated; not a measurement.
{"formula": "CsLiCrO4", "space_group": "P2_1/c", "property": "lattice thermal conductivity", "of": {"temperature_K": 600}, "method": {"name": "the phonons' Boltzmann equation with three-phonon, four-phonon and isotope scattering, and wave-like tunnelling between branches, on forces from r²SCAN", "program": "The DFT code, phono3py 4.13 and FourPhonon 1.3, with our own scripts for the force constants", "known_error": "In our tests near 300 K, some in PBEsol, crystals that were too anharmonic for this method or had imaginary modes came out at 0.3 to 4 times the measured value."}, "notes": ["The crystal is taken as perfectly ordered, and any mixing of its elements on one kind of site, as in a solid solution, would usually lower the conductivity, and greatly if their masses differ widely.", "An element's sites are numbered in the order in which the structure lists them.", "Wavevectors q are in the reciprocal axes of the conventional cell.", "The remaining notes are on the crystal's structure and ground state.", "In a chromate or an alkali metal's vanadate, the gap in r²SCAN can be too wide, as four were by 15 to 23% in our tests."], "caution": "Some of these results are doubtful; see the notes after them.", "structure": {"cell": {"a": 5.593, "b": 9.068, "c": 11.186, "beta": 120.21}, "sites": [["Cs", "4e", 0.0466, -0.0015, 0.274], ["Li", "4e", 0.3518, 0.1865, 0.0909], ["Cr", "4e", 0.3153, 0.7062, 0.5722], ["O", "4e", 0.0058, 0.7438, 0.949], ["O", "4e", 0.3334, 0.5264, 0.5793], ["O", "4e", 0.3699, 0.7293, 0.221], ["O", "4e", 0.4531, 0.2286, 0.4632]], "relaxed_in": "r²SCAN", "starting_structure": "a calculated one from the Materials Project"}, "values": {"conductivity_W_per_m_K": null}, "ground_state": {"method": "r²SCAN", "program": "dft", "energy_above_hull_meV_per_atom": 0, "magnetic_order": "none"}, "notes_on_the_results": {"notes": ["The conductivity isn't settled, since at 600 K the calculated widths of its phonons are on average 46.3% of their frequencies, counting none as over 100%, and we trust this perturbation theory only up to 8%. Without four-phonon scattering, whose calculated rates are unsure once they are so high, the mean width would be 9.6%. The fitted force constants give no imaginary phonon.", "The solution itself came to 0.70 W/(m K), as a mean over directions. That and the figures below may be far off, and count as no values. In our tests, crystals that were too anharmonic mostly came out at 0.4 to 0.9 times their measured conductivities, but CuI at 4 times. The force constants were fitted to the forces in 70 randomly displaced supercells, with Born charges found by perturbation theory with r²SCAN.", "By direction, the solution came to 0.70 W/(m K) along a, 0.68 along b and 0.70 along c.", "The heat capacity is 2.14 MJ/(m³ K). In displacements as large as classical thermal motion's, the cubic forces are 22% of the harmonic ones. The strongest bonds set that figure, which says little of a loosely held atom. Over all the modes, most of which carry little heat, the phonons' widths are on average 46.3% of their frequencies, and would be 9.6% without four-phonon scattering. Four-phonon collisions make 70% of the scattering of those that carry the heat.", "Half of the heat is carried by phonons below 70 cm⁻¹, and nine tenths below 437, in a spectrum that reaches 1005 and whose widest gap runs from 503 to 905. Half is carried by free paths of over 0.15 nm, in modes that hold 5.2% of the heat capacity. Half is carried by phonons that are faster than 1.0 km/s, and half by those that live longer than 0.22 ps. These medians follow whichever modes still carry the heat, so more scattering can raise them.", "By frequency, in steps of 50 cm⁻¹ from zero, the shares of the heat are 46, 8, 8, 2, 0, 0, 6, 15, 7 and 6%, with 3% above 500. By branch, counted from the lowest at each wavevector, the first 6 carry 12, 20, 8, 2, 3 and 1%, and the other 78 together 55%.", "These are the 8 modes with the largest shares of the heat on this mesh of 225 wavevectors, each with its number of equivalent wavevectors, its frequency, speed and lifetime, and their joint share: branch 2 at q = (0, 1/5, 0), ×2, 15 cm⁻¹, 2.0 km/s, 2.3 ps, 3.7%; branch 2 at q = (0, 0, 1/5), ×2, 14 cm⁻¹, 1.9 km/s, 2.3 ps, 2.9%; branch 3 at q = (0, 0, 1/5), ×2, 25 cm⁻¹, 3.5 km/s, 0.48 ps, 2.1%; branch 2 at q = (1/9, 1/5, −1/45), ×4, 21 cm⁻¹, 1.8 km/s, 0.95 ps, 2.0%; branch 3 at q = (1/9, 0, −1/45), ×2, 24 cm⁻¹, 3.1 km/s, 0.50 ps, 1.9%; branch 2 at q = (1/9, 0, −1/45), ×2, 15 cm⁻¹, 1.9 km/s, 1.3 ps, 1.7%; branch 2 at q = (1/9, 0, −2/9), ×2, 13 cm⁻¹, 1.7 km/s, 1.5 ps, 1.6%; branch 3 at q = (0, 1/5, 0), ×2, 23 cm⁻¹, 2.8 km/s, 0.46 ps, 1.6%. The modes nearest Γ also stand for the longer waves that the mesh misses, so their shares, and those of the lowest frequencies, depend on the mesh. The four-phonon rates are sampled at random, so the lifetime and share of a mode that is scattered mostly that way can be far off.", "It would be 20% higher without four-phonon scattering, the same with one isotope of each element, and the same by relaxation times, which treat every collision as resisting the flow. Tunnelling between modes gives 95% of it, or 0.66 W/(m K), which is left out of the shares of the heat above. In grains of 100 nm, whose walls scatter every phonon, it is 0.70 W/(m K), or 100% as much. That includes 0.66 W/(m K) of tunnelling, which was calculated again with the walls' scattering added to the modes' widths. Of the heat in those grains, tunnelling aside, half is carried below 74 cm⁻¹ and nine tenths below 439, and the lowest three branches carry 39%. With tunnelling, the conductivity within such a grain is 0.70 W/(m K) along a, 0.68 along b and 0.70 along c. Tunnelling isn't calculated again for the mean values without four-phonon scattering and with one isotope of each element, but is held at 0.66 W/(m K).", "By the fitted force constants, the lowest optical mode at Γ is 29 cm⁻¹, with 57% of its kinetic energy on Cs, 29% on O (12% on O4 and 11% on O3) and 12% on Cr; and the lowest mode of the waves that double the cell, at q = (0, 0, 1/2), is 19 cm⁻¹, with 62% of its kinetic energy on Cs, 24% on O (10% on O1) and 12% on Cr. Under 40 cm⁻¹ the fit can be off by tens of cm⁻¹, and can hide a weak instability. A mode can be low because its atoms are heavy, so these shares needn't show which atom is held most loosely.", "At 600 K its phonons are strongly damped. Heat then also shifts their frequencies, which is left out, and can change the value by a third or more. The widths and the four-phonon share may be too high, and the conductivity too low, since the crystal has stiff bonds, with phonons up to 1005 cm⁻¹, and where such bonds swing, as in a molecular ion, this method can overstate four-phonon scattering.", "A separate calculation of its harmonic spectrum, by frozen waves, found no imaginary mode at its own wavevectors."]}, "run_times": {"this_property": ["Drawing of randomly displaced supercells: 2 s on 4 vCPUs (AMD EPYC).", "r²SCAN single point, 74 runs: from 8 s (84 atoms, 3 k-points) to 40 s (140 atoms, 4 k-points) on 16 vCPUs, summing to 23 min.", "r²SCAN DFPT permittivity and Born charges with their ground state (28 atoms, 24 k-points, further k-points of its own for the field's response): 19 s on 16 vCPUs (AMD EPYC).", "phono3py and FourPhonon, phonon Boltzmann transport with three-phonon scattering and randomly sampled four-phonon processes, after a fit of force constants to given forces (28 atoms, 225 three-phonon q-points): 9.2 min on 16 vCPUs (AMD EPYC).", "Together these used 8.6 vCPU-hours."]}}